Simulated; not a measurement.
{"formula": "CuI", "space_group": "F-43m", "property": "an error bar on a formation energy", "method": {"name": "BEEF-vdW's ensemble, starting from the crystal as relaxed in r²SCAN+rVV10", "program": "VASP 6.6.1", "settings": {"compare": "elements"}, "run_in": "BEEF-vdW", "as_run": ["Energies in BEEF-vdW, by VASP. Each spread is one standard deviation over its ensemble of functionals, with the structures and densities held.", "The crystal was relaxed again in BEEF-vdW, without spin, as its ground state had no moments, and its volume grew by 9.5%."], "by_quantity": ["formation energy: BEEF-vdW, with its ensemble's spread"], "in_general": "The crystal, its elements and competing phases are relaxed in BEEF-vdW, a trained functional with an ensemble of variants (Wellendorff et al., 2012). Of our 124 nonmagnetic compounds, 65% had a measured enthalpy within one spread. BEEF-vdW's formation enthalpies were 0.18 eV per atom too shallow for insulators, 0.12 for carbides, nitrides and borides, and about right for intermetallics. The spread misses errors that all variants share, as in NiO. VASP gives the energies, their parts, forces and stresses, and ASE makes the ensemble's members from the parts. Our own scripts step the structures to their minima, take differences between phases, and work out the members' spread and shares."}, "notes": ["Energies in BEEF-vdW, by VASP. Each spread is one standard deviation over its ensemble of functionals, with the structures and densities held.", "It wasn't set against any competing phase."], "caution": "Some of these results are doubtful; see the notes after them.", "structure": {"cell": {"a": 5.981}, "sites": [["Cu", "4a", 0, 0, 0], ["I", "4c", 0.25, 0.25, 0.25]], "relaxed_in": "r²SCAN+rVV10", "starting_structure": "a measured one from the Crystallography Open Database"}, "values": {"formation_energy_in_BEEF-vdW_in_eV_per_atom": "-0.162 (relaxed again to a volume 9% larger than its ground state's)", "spread_of_the_formation_energy_over_BEEF-vdW's_ensemble_in_eV_per_atom": "0.103 (relaxed again to a volume 9% larger than its ground state's)"}, "notes_on_the_results": {"notes": ["The crystal was relaxed again in BEEF-vdW, without spin, as its ground state had no moments, and its volume grew by 9.5%.", "Formation energy: −0.162 eV per atom, with a spread of 0.103, from fcc Cu (space group Fm-3m) and solid I₂ (space group Cmce).", "In BEEF-vdW the crystal relaxed again to a volume 9% larger than its ground state's. So a difference from a value for the ground state's structure may be partly the structure's."], "on_the_method": {"uncertainty_of_the_calculation": {"formation energy": "0.1 eV per atom"}}}, "run_times": {"this_calculation": ["VASP, BEEF-vdW single point, 2 runs (2 atoms): 7 s (5×5×5 k-mesh, light settings) and 15 s (7×7×7 k-mesh) on 16 vCPUs (AMD EPYC).", "The learned potential PET-OMat, finite-difference Hessian to precondition DFT's relaxation (2 atoms): 8 s on 4 vCPUs (AMD EPYC).", "VASP, BEEF-vdW relaxation (2 atoms, 5×5×5 k-mesh, 4 steps): 37 s on 16 vCPUs (AMD EPYC).", "VASP, BEEF-vdW single point with its error ensemble, 3 runs: from 12 s (1 atom, 20×20×20 k-mesh) to 27 s (4 atoms, 108 k-points) on 16 vCPUs (AMD EPYC), summing to 52 s.", "Together these used 30 vCPU-minutes."]}}